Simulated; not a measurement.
{"formula": "CuTe2Br", "space_group": "P2_1/c", "property": "band gap under pressure", "method": {"name": "r²SCAN+rVV10, from cells of slightly less and more volume with the shape and atoms relaxed, at 0 K", "program": "dft", "known_error": "In our tests of r²SCAN on nine mostly stiff crystals without moments, the gap's dE/d ln V was on average 1.0 eV from the measured one and its dE/dP 7 meV per GPa, though a soft crystal's error per GPa can be many times that."}, "notes": ["Its molecules, chains or layers are only weakly bound to one another, so the modulus, and any slope per GPa, is rough.", "The slopes leave out spin–orbit coupling, which can change them.", "The remaining notes are on the crystal's structure and ground state.", "r²SCAN+rVV10 puts Cu's and Ag's filled d levels too high, so such a compound's gap is typically 0.6 to 1.1 eV too narrow, and can close."], "caution": "Some of these results are doubtful; see the notes after them.", "values": {"gap_slope_with_pressure_meV_per_GPa": -63.3, "gap_slope_with_log_volume_eV": 1.32, "least_direct_gap_slope_with_log_volume_eV": 0.59, "hydrostatic_bulk_modulus_GPa": 20.8}, "structure": {"cell": {"a": 8.346, "b": 5.024, "c": 12.31, "beta": 116.66}, "sites": [["Cu", "4e", 0.1814, 0.1487, 0.25], ["Te", "4e", 0.2727, 0.0054, 0.6396], ["Te", "4e", 0.418, 0.7009, 0.857], ["Br", "4e", 0.0907, 0.0988, 0.8841]], "relaxed_in": "r²SCAN+rVV10", "starting_structure": "a calculated one from the Materials Project"}, "ground_state": {"method": "r²SCAN+rVV10", "program": "dft", "energy_above_hull_meV_per_atom": 0, "band_gap_eV": 0.7, "band_gap_with_spin_orbit_eV": 0.69, "magnetic_order": "none"}, "notes_on_the_results": {"notes": ["With 2% less and more volume (steps of 0.02 in ln V), and the shape and atoms relaxed, the pressure changes by +0.45 and −0.39 GPa, which is a bulk modulus of 20.8 GPa. Each 1% of volume changes a by 0.05%, b by 0.53% and c by 0.32%, and the angles too.", "The r²SCAN+rVV10 gap changes by −25 meV when squeezed and by +28 meV when stretched, so dE/d ln V is 1.32 eV and dE/dP is −63.3 meV per GPa.", "The least direct gap changes by −11 meV when squeezed and by +13 meV when stretched, so its dE/d ln V is 0.59 eV and its dE/dP is −28.4 meV per GPa.", "A slope of under 1 eV in the volume is within the method's error, so even its sign is unsure."]}, "run_times": {"this_property": ["r²SCAN+rVV10 relaxation in a fixed cell, 9 runs (16 atoms, 96 k-points): from 16 s (1 step) to 44 s (6 steps) on 16 vCPUs (AMD EPYC), summing to 4.6 min.", "r²SCAN+rVV10 single point with band energies, 3 runs (16 atoms, bands at 35 k-points): from 13 s (48 k-points) to 17 s (60 k-points) on 16 vCPUs (AMD EPYC), summing to 43 s.", "Together these used 85 vCPU-minutes."]}}